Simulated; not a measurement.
{"formula": "SrAg3Ga9", "space_group": "C2/m", "property": "orbital make-up of the electronic states", "method": {"name": "r²SCAN, with Löwdin's projections of the states", "program": "our DFT code", "known_error": "In our tests on 61 crystals, our DFT code and VASP agreed within 0.05 eV on a centre and 1 point on a share nine times in ten, but another choice of orbitals often changes a share by 10 to 60% of itself, and typically moves a centre by 0.1 eV, or by 0.3 for an early metal's d and 0.7 for a metal's p."}, "notes": ["Our DFT code projects the states on free atoms' orbitals, made orthogonal by Löwdin's method, and our own script averages over energy, so counts and shares are approximate.", "A shell's centre is the mean energy of the middle 80% of its filled states, over all its element's atoms, and its marks are the means around their 10% and 90% points. Its count includes its share of the bonds, so a formally empty shell has one too.", "Energies are from the Fermi level, and states are counted down to −12 eV, or −17 for Ga 4s and Ga 4p. A shell may have gaps between its marks, so its centre is a mean and needn't be a level. Weight in a distant band can pull a mark far out, and the centre too.", "Densities of states are of both spins, and are converged to about 5%, except beside narrow peaks and in dips. Those at the Fermi level are averaged over about 0.1 eV, so beside a steep edge they take in its tail.", "The rest of the states lies in shells that aren't named, such as most elements' outer s, or in no orbital, as between the atoms. Most metals' empty p shells aren't projected on, so their neighbours' counts and shares take in part of that weight.", "The empty d shell of Sr is projected on for the shares, and not for the counts.", "The d shell of Sr is wide enough to take in part of the neighbours' states, so its weight at the Fermi level can be too high."], "values": {"filled_shells": {"Ag 4d": {"electrons_per_atom": 9.7, "centre_eV": -5.63, "lower_mark_eV": -6.7, "upper_mark_eV": -4.3}, "Ga 4s": {"electrons_per_atom": 1.3, "centre_eV": -5.86, "lower_mark_eV": -9.8, "upper_mark_eV": -1.1}, "Ga 4p": {"electrons_per_atom": 2.1, "centre_eV": -3.89, "lower_mark_eV": -8.6, "upper_mark_eV": -0.7}}, "states_at_the_fermi_level_per_eV_per_atom": 0.31, "mean_states_per_eV_per_atom_in_ranges_from_the_fermi_level": {"−1.5 to 0 eV": 0.33, "−0.3 to 0 eV": 0.33, "0 to 0.3 eV": 0.31, "0 to 1.5 eV": 0.34}, "shares_at_the_fermi_level_percent": {"Ga 4p": 54, "Ga 4s": 27, "Sr 4d": 7, "Ag 4d": 5, "the rest": 7}, "states_at_the_fermi_level_per_eV_per_atom_of_its_element": {"Sr 4d": 0.29, "Ag 4d": 0.065, "Ga 4s": 0.12, "Ga 4p": 0.24}}, "structure": {"cell": {"a": 5.767, "b": 13.128, "c": 7.047, "beta": 113.17}, "sites": [["Sr", "2a", 0, 0, 0], ["Ag", "2d", 0, 0.5, 0.5], ["Ag", "4e", 0.25, 0.25, 0], ["Ga", "2c", 0, 0, 0.5], ["Ga", "8j", 0.1096, 0.3923, 0.2173], ["Ga", "8j", 0.1802, 0.1793, 0.3551]], "relaxed_in": "r²SCAN", "starting_structure": "a calculated one from the Alexandria database"}, "ground_state": {"method": "r²SCAN", "program": "our DFT code", "energy_above_hull_meV_per_atom": 114, "magnetic_order": "none"}, "notes_on_the_results": {"notes": ["Within 1.5 eV of the Fermi level the density of states, per eV and atom and averaged over about 0.1 eV, is highest (0.40) at the upper end of that range. Within 1.5 eV of the Fermi level it is lowest (0.30) at −0.60 eV."]}, "run_times": {"this_property": ["Our DFT code, r²SCAN single point with density of states, 2 runs (13 atoms, 294 k-points, 1,960-point k-mesh for the density of states): 1.8 to 2.5 min each on 16 vCPUs (Intel Xeon).", "Of these, the runs added for the analysis of the shells (methods run: r²SCAN) used 29 vCPU-minutes.", "Of these, the runs added for the analysis of the Fermi level (methods run: r²SCAN) used 41 vCPU-minutes.", "A calculation may also rest on runs that weren't added for it."]}}